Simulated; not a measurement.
{"formula": "LaFeIrGe2", "space_group": "I-4m2", "property": "band gap", "method": {"name": "HSE06, without phonons or spin–orbit coupling", "program": "dft", "known_error": "In our tests HSE06 closed several narrow gaps, of up to 0.3 eV, and an optical one of 0.75 eV. A zero can also be false where the real crystal has a lower symmetry."}, "notes": ["The remaining notes are on the crystal's structure and ground state.", "r²SCAN puts the magnetic metals Cr, Fe and Co too low in energy beside many of their compounds, so one that has been made can seem unstable, most of all where that element is among its competing phases.", "r²SCAN can give a metal moments that are too large, or that the real one lacks, and can choose the wrong order."], "caution": "The crystal's structure or ground state is in some doubt; see the notes after the results.", "values": {"band_gap_eV": 0.0}, "structure": {"cell": {"a": 4.18, "c": 10.657}, "sites": [["La", "2a", 0, 0, 0], ["Fe", "2c", 0, 0.5, 0.25], ["Ir", "2d", 0, 0.5, 0.75], ["Ge", "4e", 0, 0, 0.3735]], "relaxed_in": "r²SCAN", "starting_structure": "a guess, made by putting other elements into a structure that a learned potential had relaxed, and scaling its cell"}, "ground_state": {"method": "r²SCAN", "program": "dft", "energy_above_hull_meV_per_atom": 77, "band_gap_eV": 0.0, "band_gap_with_spin_orbit_eV": 0.0, "magnetic_order": "antiferromagnetic"}, "notes_on_the_results": {"notes": ["The remaining notes are on the crystal's structure and ground state.", "In its magnetic order, a distortion strains the crystal by up to 0.7%, which is averaged out in the structure that is given."]}, "run_times": {"this_property": ["HSE06 single point with band energies (10 atoms, 90 k-points, bands at 11 k-points, spin-polarised): 95 s on 16 vCPUs (AMD EPYC).", "HSE06 single point (10 atoms, 90 k-points, spin-polarised): 36 s on 16 vCPUs (AMD EPYC).", "Together these used 35 vCPU-minutes."]}}